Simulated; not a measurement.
{"title": "H₂O breaking the Ge–Ge back bond of (*Ge)(*Si)(*SiH)Ge(OH), on Si₀.₅Ge₀.₅(100)-(2×1), with one H on each dimer atom, at site 5", "sort": "cleavage of a back bond", "process": "chemical etching, by neutral molecules or atoms in a vacuum, with no ions, light or solvent", "equation": "(*Ge)(*Si)(*SiH)Ge(OH) + H₂O(g) → (*Si)(*SiH)Ge(OH)₂ + *GeH", "notation": "A star marks an atom that is bound to the rest of the solid, a dot a dangling bond, and (g) one molecule or atom in the gas.", "surface": "Si₀.₅Ge₀.₅(100)-(2×1), with one H on each dimer atom. On the reacting Ge atom, OH took the place of H.", "molecules": ["H₂O, water"], "series": [{"series": "A molecule breaks one of a surface atom's bonds (the etchant: H₂O; the surface: Si₀.₅Ge₀.₅(100)-(2×1), with one H on each dimer atom; the site: 5; the bond: to *Ge (a back bond); the atom's end groups: (OH); the atom's bonds to the solid: 3)", "what_changes": "the proton's relay", "here": "none"}, {"series": "A molecule breaks one of a surface atom's bonds (the etchant: H₂O; the proton's relay: none; the surface: Si₀.₅Ge₀.₅(100)-(2×1), with one H on each dimer atom; the site: 5; the atom's end groups: (OH); the atom's bonds to the solid: 3; the kind of bond: one to the solid)", "what_changes": "the bond", "here": "to *Ge (a back bond)"}, {"series": "A molecule breaks one of a surface atom's bonds (the etchant: H₂O; the proton's relay: none; the surface: Si₀.₅Ge₀.₅(100)-(2×1), with one H on each dimer atom; the site: 5; the bond: to *Ge (a back bond); the atom's bonds to the solid: 3)", "what_changes": "the atom's end groups", "here": "(OH)"}, {"series": "A molecule breaks one of a surface atom's bonds (the etchant: H₂O; the proton's relay: none; the atom's end groups: (OH); the atom's bonds to the solid: 3; the kind of bond: one to the solid)", "what_changes": "the surface and its site, and where an atom has unlike bonds the one that breaks", "here": "Si₀.₅Ge₀.₅(100)-(2×1), with one H on each dimer atom; site 5; (*Ge)(*Si)(*SiH)Ge(OH); bond to *Ge (a back bond)"}, {"series": "A molecule breaks one of a surface atom's bonds (the etchant: H₂O; the proton's relay: none; the surface: Si₀.₅Ge₀.₅(100)-(2×1), with one H on each dimer atom; the site: 5; the atom's end groups at first: (OH); the kind of bond: one to the solid; the earlier steps' gas: H₂O)", "what_changes": "the number of earlier steps on that atom, and where an atom has unlike bonds the one that breaks", "here": "0, (*Ge)(*Si)(*SiH)Ge(OH), bond to *Ge (a back bond)"}], "method": {"slab": "The slab was cut from the bulk crystal, with 7 atomic layers and an H-capped back. The lowest 2 layers and their H are held. For this record DFT relaxed all but the 32 held atoms of the slab's 81 (Ge₂₈Si₂₈H₂₄O), in a periodic cell of 11.07 by 11.07 Å at 90° (1.22 nm²) that is 25 Å high. The cell's sides and the held atoms' places were set beforehand, with our DFT code, another plane-wave PAW code.", "dft": "Plane-wave PAW DFT in VASP 6.6.1, with a cutoff of 500 eV, a 2×2 mesh of k-points shifted from Γ by 0.5 and 0.5 of a step, Gaussian smearing of 0.01 eV and a dipole correction. Each gas is one molecule in a box, at the same cutoff. The PAW datasets are VASP's Ge_GW, Ge_d, H_GW, O_GW_new and Si, whose projectors are applied in real space on slabs. Of an element's two, the one with the d shell as valence is for its atoms in the bonds that the search named, those that leave, those bound to N, O or F before the step, and a gas's. Structures were converged on r²SCAN+rVV10's own forces, to 0.03 eV/Å unless a doubt says otherwise, by our optimiser, in which a learned potential only chooses the next point. Each energy is then a single point from a fresh start, with its total moment held at a whole number. Where a closed shell on a slab had orbitals that polarise easily, or a narrow gap, a start with opposed moments was tried too, and a triplet if that won, if the gap was narrow or, in r²SCAN+rVV10, if one atom had filled and empty levels close together. A molecule with a small gap was tried at other total moments. Other methods began from r²SCAN+rVV10's moments, and on a slab kept an open shell's total. The lowest state is given, and that search can miss a lower one. The values in HSE06-D3(BJ), rev-vdW-DF2 and RPBE are such single points on r²SCAN+rVV10's structures, and not those methods' own minima or saddles. RPBE has no dispersion term, so can put a state that dispersion binds, as it does a large adsorbed molecule, far too high. Short launches in RPBE start each run, seed its spins, and print the charges of r²SCAN+rVV10's orbitals, which they then hold still. Their energies and forces, of which VASP can warn, aren't used. HSE06's exact exchange is on VASP's coarser grid (PRECFOCK = Fast), which by an estimate puts about 1% of such cases off by 0.02 to 0.05 eV, or over 10% of a small value.", "search": "Paths were searched with the potential PET-MAD (PET-MAD-S 1.6, learned from r²SCAN without spin), with D3(BJ) added. From 1 choice of reacting atoms it relaxed 106 poses with the bonds half made, tried to climb from 12 of them to saddles, and drove the bonds from 10 other starts, and found 22 paths, repeats included. 2 of the lowest paths were then tried in DFT. The record gives one that runs downhill from the gas if there is one, and otherwise the lowest, preferring those without side reactions. Each saddle has a negative curvature in DFT, and was followed down on both sides. A lower path, or another reaction altogether, may exist. Any barrier between the gas and the path's start wasn't searched for in DFT. Beside those counts, a second search from 29 new starts, with another learned potential, offered DFT one further path. The path that is given came from it. The lowest product was also sought by a second search, from new starts.", "clusters": "A value “on a cluster” is the slab's in HSE06-D3(BJ), plus the named method's less HSE06-D3(BJ)'s on H18Ge5O2Si4, which is cut from each structure around the reacting atoms, with H on its 12 cut bonds. A gas is its own cluster. Those runs are PySCF's, all-electron and scalar-relativistic (X2C), with density fitting and no counterpoise correction. The functionals are in x2c-TZVPPall with added diffuse functions, and the VV10 and rVV10 terms are evaluated on densities that were converged without them. Whatever the cluster leaves out, such as most of a molecule's binding by dispersion, stays the hybrid's. As a test of the cut, the change from r²SCAN+rVV10 to HSE06-D3(BJ) in the barrier differs by 0.01 eV between cluster and slab, or 1% of that value. In six steps of deposition, ωB97M-V's values on a cluster lay a mean 0.07 eV (6%) from its values on the whole slab in our DFT code, mostly binding more, and 0.19 eV (25%) for one adsorption.", "zero_point_terms": "They are harmonic, from the vibrations of 14 atoms at and around the reacting bonds, with all the others held. DFT's are from central differences of 0.03 Å, which soften the turning of an X–H, so that a free H₂'s or HF's reads up to about 200i cm⁻¹. "}, "known_errors": ["Where 17 saddles from the same search were set against experiments, mostly for small molecules on silicon and metals, r²SCAN+rVV10's energy from the gas was off by 0.38 eV on average (70% of their mean size), and too low in 16. Against seven measured activation energies of eliminations from silanes, halodisilanes and germanes in the gas, r²SCAN+rVV10 with zero-point terms was off by 0.18 eV on average (8%), and missed our mark on the changes between like reactions (0.28 eV off, or about 100% of their mean size). On those molecules ωB97M-V (7%) and CCSD(T) (5%) met our marks. The highest step of one atom's removal didn't predict the measured activation energies of eight whole etches of Si and SiO₂, and missed our mark. Three of those, all by halogens or their atoms, had a stage for which no path to a stable product was found, and the other five were off by 0.8 eV on average (about 80%). These checks, and any counts of repeated searches, are from calculations in our DFT code, another code. The quickest 26 of 28 steps that were searched afresh in both codes had the same sort of outcome, though in one a search found only a part of the path. Their r²SCAN+rVV10 barriers and other energies differed by a mean 0.018 eV (under 2%), and by at most 0.05 eV but for two reaction energies (0.13 and 0.28 eV), whose searches probably found different products. The other 2 weren't compared.", "In a random 44 steps with a whole barrier, a harder search from another seed moved that by a mean 0.04 eV (3%), and lowered no highest saddle by over 0.05 eV, but in two it found only a barrier 0.3 or 0.5 eV (5 or 48%) higher. Of eight with a partial or stray path, it lowered one by 1.05 eV (75% of those barriers' mean). Of 11 with no barrier, it gave a saddle in one. ", "Energies are electronic ones, extrapolated to no smearing, with no zero-point, thermal or entropy terms and no spin–orbit coupling. They hold for this slab and coverage, and the slab's size wasn't varied for this case."], "doubts": ["The alloy is one random arrangement, with each layer half Ge and every dimer Si–Ge, whereas Ge gathers at a real face."], "reacting_bonds": {"mechanism_searched": "The reacting Ge atom gains OH, and the Ge atom from which it parts gains H.", "site_and_mechanism": "directly", "bonds_to_form": ["Ge54–O82", "Ge46–H83"], "bonds_to_break": ["O82–H83", "Ge54–Ge46"]}, "outcome": "One saddle was found on the path.", "values": [{"quantity": "barrier", "definition": "The energy of the saddle less that of the path's start.", "eV": {"r²SCAN+rVV10": 1.76, "HSE06-D3(BJ)": 1.91, "rev-vdW-DF2": 1.72, "RPBE": 1.82, "ωB97M-V on a cluster": 1.95}, "agreement": "The slab's 3 methods with dispersion span 0.19 eV, or 11% of r²SCAN+rVV10's value.", "zero_point_term_to_add_eV": {"r²SCAN+rVV10": -0.12}}, {"quantity": "saddle's energy from the gas", "definition": "The energy of the saddle less that of the reactants apart. It's negative where the saddle lies below the gas's level.", "eV": {"r²SCAN+rVV10": 1.26, "HSE06-D3(BJ)": 1.45, "rev-vdW-DF2": 1.26, "RPBE": 1.75, "ωB97M-V on a cluster": 1.47}, "agreement": "The slab's 3 methods with dispersion agree on the sign, and span 0.19 eV, or 15% of r²SCAN+rVV10's value. RPBE, without dispersion, has the same sign as r²SCAN+rVV10.", "zero_point_term_to_add_eV": {"r²SCAN+rVV10": -0.05}}, {"quantity": "reverse barrier", "definition": "The energy of the saddle less that of the path's end.", "eV": {"r²SCAN+rVV10": 0.75, "HSE06-D3(BJ)": 0.77, "rev-vdW-DF2": 0.69, "RPBE": 0.74, "ωB97M-V on a cluster": 0.91}, "agreement": "The slab's 3 methods with dispersion span 0.08 eV, or 11% of r²SCAN+rVV10's value.", "zero_point_term_to_add_eV": {"r²SCAN+rVV10": -0.05}}, {"quantity": "adsorption energy", "definition": "The energy of the path's start less that of the reactants apart. It's negative where the gas binds, before it reacts. Only places near the reacting sites were searched.", "eV": {"r²SCAN+rVV10": -0.5, "HSE06-D3(BJ)": -0.46, "rev-vdW-DF2": -0.46, "RPBE": -0.07, "ωB97M-V on a cluster": -0.48}, "agreement": "The slab's 3 methods with dispersion agree on the sign, and span 0.04 eV, or 8% of r²SCAN+rVV10's value. RPBE, without dispersion, has the same sign as r²SCAN+rVV10.", "zero_point_term_to_add_eV": {"r²SCAN+rVV10": 0.07}}, {"quantity": "reaction energy", "definition": "The energy of the path's end less that of the reactants apart. It's negative where the step releases energy. The product is the minimum in which this path ends, and may not be the lowest.", "eV": {"r²SCAN+rVV10": 0.51, "HSE06-D3(BJ)": 0.68, "rev-vdW-DF2": 0.57, "RPBE": 1.01, "ωB97M-V on a cluster": 0.55}, "agreement": "The slab's 3 methods with dispersion agree on the sign, and span 0.17 eV, or 33% of r²SCAN+rVV10's value. RPBE, without dispersion, has the same sign as r²SCAN+rVV10.", "zero_point_term_to_add_eV": {"r²SCAN+rVV10": 0.0}}], "rate_constants": {"about": "log₁₀ of rates in s⁻¹ over one saddle at one site, by harmonic transition-state theory. Each takes its method's energies, and r²SCAN+rVV10's quantum vibrations of the atoms that the zero-point terms cover, with those under 50 cm⁻¹ raised to that. The spread is that of the methods with dispersion. It isn't the whole error, since tunnelling, other paths, anharmonic motion and the other atoms' entropy are left out. None is given where a barrier is too low for the theory, or from a molecule that the method binds by under 3kT. They haven't been checked against measurements, and aren't rates of growth or etching.", "tables": [{"of": "From the gas over the saddle. It's for a free site and an ideal gas at 1 Torr, and holds while adsorbed molecules mostly desorb again. None is given where they would mostly fill the site.", "rates": [{"celsius": 25, "log10_per_second": {"r²SCAN+rVV10": -18.4, "HSE06-D3(BJ)": -21.6, "rev-vdW-DF2": -18.5, "RPBE": -26.8, "ωB97M-V on a cluster": -22.0}, "spread_in_decades": 3.6}, {"celsius": 250, "log10_per_second": {"r²SCAN+rVV10": -9.9, "HSE06-D3(BJ)": -11.7, "rev-vdW-DF2": -9.9, "RPBE": -14.6, "ωB97M-V on a cluster": -11.9}, "spread_in_decades": 2.0}, {"celsius": 600, "log10_per_second": {"r²SCAN+rVV10": -5.2, "HSE06-D3(BJ)": -6.2, "rev-vdW-DF2": -5.2, "RPBE": -8.0, "ωB97M-V on a cluster": -6.4}, "spread_in_decades": 1.2}]}, {"of": "From the path's start over the saddle. The molecule can desorb instead, so this doesn't rank gases by how readily they react.", "rates": [{"celsius": 25, "log10_per_second": {"r²SCAN+rVV10": -16.4, "HSE06-D3(BJ)": -18.8, "rev-vdW-DF2": -15.7, "RPBE": null, "ωB97M-V on a cluster": -19.5}, "spread_in_decades": 3.8}, {"celsius": 250, "log10_per_second": {"r²SCAN+rVV10": -4.7, "HSE06-D3(BJ)": -6.1, "rev-vdW-DF2": -4.3, "RPBE": null, "ωB97M-V on a cluster": -6.5}, "spread_in_decades": 2.2}, {"celsius": 600, "log10_per_second": {"r²SCAN+rVV10": 1.6, "HSE06-D3(BJ)": 0.7, "rev-vdW-DF2": 1.8, "RPBE": null, "ωB97M-V on a cluster": 0.5}, "spread_in_decades": 1.3}]}, {"of": "Backwards from the path's end over the saddle.", "rates": [{"celsius": 25, "log10_per_second": {"r²SCAN+rVV10": 0.6, "HSE06-D3(BJ)": 0.2, "rev-vdW-DF2": 1.6, "RPBE": 0.8, "ωB97M-V on a cluster": -2.2}, "spread_in_decades": 3.8}, {"celsius": 250, "log10_per_second": {"r²SCAN+rVV10": 5.7, "HSE06-D3(BJ)": 5.5, "rev-vdW-DF2": 6.3, "RPBE": 5.8, "ωB97M-V on a cluster": 4.1}, "spread_in_decades": 2.2}, {"celsius": 600, "log10_per_second": {"r²SCAN+rVV10": 8.4, "HSE06-D3(BJ)": 8.3, "rev-vdW-DF2": 8.8, "RPBE": 8.5, "ωB97M-V on a cluster": 7.5}, "spread_in_decades": 1.3}]}]}, "notes": ["A separate search over sites and conformers found no product of this equation alone that lies more than 0.05 eV below this path's."], "states": {"about": "All of these are r²SCAN+rVV10's, unless a key names another method. An atom's number is its place in the cell, and a bonded neighbour is any atom within about 1.3 times the sum of the covalent radii, which at a saddle can be a mere contact. Energies count from the surface before the step, with any arriving gas far away. An imaginary wavenumber is from DFT's curvature along a direction that the optimiser's model gave, so its size is roughly a lower limit. Stiff vibrations are the harmonic ones above 1300 cm⁻¹, of the atoms around the reacting bonds alone. A slab's gap and edges are those of the whole thin slab at its k-points, surface states and underside included, so they aren't the material's own. Those points omit Γ, so they can overstate even the slab's gap, and serve only to compare states. Where a molecule has no bound empty level, its LUMO is a state of its box. The dipole is the whole cell's, and is positive where its positive end is on top. Bader's charges are left out where their basins were doubtful, and on a slab with covalent bonds between like atoms, where their signs can mislead. Hirshfeld's are on another scale, and are usually several times smaller. ", "in_order": [{"state": "the surface before the step", "is": "a minimum", "lengths_Å": {"Ge54–Ge46": 2.45}, "stiff_vibrations_per_cm": [2152, 2154, 3790], "bonded_neighbours_Å": {"Ge46": "Si53 2.38, Ge38 2.44, Ge54 2.45, Ge33 2.45", "Ge54": "O80 1.81, Si43 2.40, Si55 2.47, Ge46 2.45"}, "hirshfeld_charges_e": {"Ge46": -0.02, "Ge54": 0.17}, "gap_eV": {"r²SCAN+rVV10": 1.65, "HSE06-D3(BJ)": 2.04}, "band_edges_from_the_vacuum_eV": {"r²SCAN+rVV10": {"highest_filled": -5.07, "lowest_empty": -3.41}, "HSE06-D3(BJ)": {"highest_filled": -5.28, "lowest_empty": -3.24}}, "dipole_e_Å": -0.01}, {"state": "the arriving gas", "is": "a molecule of H₂O", "lengths_Å": {"O82–H83": 0.96}, "stiff_vibrations_per_cm": [1629, 3778, 3882], "bonded_neighbours_Å": {"O82": "H83 0.96, H84 0.96", "H83": "O82 0.96"}, "hirshfeld_charges_e": {"O82": -0.31, "H83": 0.15}, "homo_lumo_gap_eV": {"r²SCAN+rVV10": 7.19, "HSE06-D3(BJ)": 7.95}}, {"state": "the path's start", "is": "a minimum", "energy_eV": -0.5, "lengths_Å": {"Ge54–O82": 3.65, "Ge46–H83": 3.61, "O82–H83": 0.96, "Ge54–Ge46": 2.43}, "stiff_vibrations_per_cm": [1642, 2147, 2155, 3499, 3784, 3821], "bonded_neighbours_Å": {"Ge46": "Si53 2.38, Ge54 2.43, Ge38 2.45, Ge33 2.45", "Ge54": "O80 1.83, Si43 2.40, Si55 2.47, Ge46 2.43", "O82": "H83 0.96, H84 0.98", "H83": "O82 0.96"}, "hirshfeld_charges_e": {"Ge46": 0.0, "Ge54": 0.17, "O82": -0.28, "H83": 0.14}, "gap_eV": {"r²SCAN+rVV10": 1.65, "HSE06-D3(BJ)": 2.04}, "dipole_e_Å": 0.09}, {"state": "the saddle", "is": "a saddle", "energy_eV": 1.26, "lengths_Å": {"Ge54–O82": 1.93, "Ge46–H83": 1.81, "O82–H83": 1.21, "Ge54–Ge46": 3.35}, "angles_deg": {"H83–O82–Ge54": 90, "Ge46–Ge54–O82": 63, "O82–H83–Ge46": 167, "Ge54–Ge46–H83": 40}, "imaginary_wavenumber_per_cm": 791, "stiff_vibrations_per_cm": [1311, 2124, 2163, 3711, 3765], "bonded_neighbours_Å": {"Ge46": "H83 1.81, Si53 2.38, Ge33 2.42, Ge38 2.44", "Ge54": "O80 1.80, O82 1.93, Si43 2.43, Si55 2.44", "O82": "H84 0.97, H83 1.21, Ge54 1.93", "H83": "O82 1.21, Ge46 1.81"}, "hirshfeld_charges_e": {"Ge46": -0.07, "Ge54": 0.3, "O82": -0.2, "H83": 0.03}, "gap_eV": {"r²SCAN+rVV10": 1.53, "HSE06-D3(BJ)": 1.92}, "dipole_e_Å": 0.17}, {"state": "the path's end", "is": "a minimum", "energy_eV": 0.51, "lengths_Å": {"Ge54–O82": 1.8, "Ge46–H83": 1.53, "O82–H83": 2.29, "Ge54–Ge46": 3.54}, "stiff_vibrations_per_cm": [2087, 2159, 2182, 3766, 3772], "bonded_neighbours_Å": {"Ge46": "H83 1.53, Si53 2.37, Ge33 2.42, Ge38 2.42", "Ge54": "O82 1.80, O80 1.82, Si55 2.44, Si43 2.49", "O82": "H84 0.97, Ge54 1.80", "H83": "Ge46 1.53"}, "hirshfeld_charges_e": {"Ge46": 0.04, "Ge54": 0.31, "O82": -0.31, "H83": -0.08}, "gap_eV": {"r²SCAN+rVV10": 1.77, "HSE06-D3(BJ)": 2.17}, "dipole_e_Å": 0.02}]}, "structures": {"about": "Positions in Å of the reacting groups and the atoms that hold them, with the vacuum along +z. The minima and saddles are r²SCAN+rVV10's. The slab is periodic in its plane, so two bonded atoms may be printed a cell apart.", "the path's start": "Ge33 2.73 5.48 12.63; Ge38 -0.01 8.32 12.38; Si43 4.11 9.78 13.82; Ge46 1.28 6.96 13.94; Si53 -0.55 6.06 15.15; Ge54 2.26 8.88 15.06; Si55 0.50 10.61 15.08; O80 2.72 8.34 16.75; O82 2.86 5.57 16.48; H83 2.12 5.21 16.98; H84 2.88 6.52 16.71", "the saddle": "Ge33 2.68 5.46 12.58; Ge38 0.08 8.31 12.44; Si43 4.11 9.85 13.90; Ge46 1.38 6.94 13.98; Si53 -0.52 6.01 15.07; Ge54 2.43 9.66 15.65; Si55 0.33 10.79 15.14; O80 2.81 10.62 17.12; O82 2.63 7.95 16.52; H83 2.22 7.40 15.52; H84 2.00 7.82 17.24", "the path's end": "Ge33 2.73 5.41 12.52; Ge38 0.01 8.35 12.37; Si43 4.08 9.82 14.00; Ge46 1.27 6.85 13.79; Si53 -0.50 6.05 15.15; Ge54 2.37 9.56 15.79; Si55 0.36 10.78 15.15; O80 2.82 10.70 17.13; O82 2.23 8.03 16.74; H83 2.32 7.73 14.47; H84 2.21 8.30 17.67"}, "run_times": ["relaxations with the learned potential PET-MAD and D3(BJ) (81 atoms): 46 s on 8 vCPUs (AMD EPYC).", "search for the step's paths with the learned potential PET-MAD and D3(BJ) (84 atoms): 812 s on 16 vCPUs (AMD EPYC).", "starts for a second search with the learned potential PET-MAD and D3(BJ) (84 atoms): 275 s on 8 vCPUs (AMD EPYC).", "searches for saddles and their ends with a learned potential, and not DFT (84 atoms): 42 s on one shared H100.", "single points on a second search's paths with the learned potential PET-MAD and D3(BJ) (84 atoms): 39 s on 4 vCPUs (Intel Xeon).", "search for the lowest product with the learned potential PET-MAD and D3(BJ) (84 atoms): 187 s on 16 vCPUs (Intel Xeon).", "first guesses at the step's saddles with the learned potential PET-MAD and D3(BJ) (84 atoms): 256 s on 16 vCPUs (AMD EPYC).", "relaxations with a learned potential, and not DFT (84 atoms): 21 s on one shared H100.", "checks of the proposed structures with the learned potential PET-MAD and D3(BJ) (84 atoms): 15 s on 8 vCPUs (AMD EPYC).", "single points of a molecule or a capped cluster in HSE06-D3(BJ), ωB97M-V, r²SCAN+rVV10, in a triple-zeta basis, in PySCF, 4 runs (26 to 29 atoms): 355 to 472 s each on 16 vCPUs (AMD EPYC).", "single points of a molecule or a capped cluster in HSE06-D3(BJ), ωB97M-V, r²SCAN+rVV10, in a triple-zeta basis, in PySCF (3 atoms): 12 s on 8 vCPUs (AMD EPYC)."]}